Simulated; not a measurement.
{"formula": "NiCu6Au", "space_group": "P4/mmm", "property": "electric field gradients and quadrupole couplings", "method": {"name": "r²SCAN", "program": "our DFT code", "known_error": "These runs use's own PAW data, which differ from the ground state's."}, "notes": ["The gradients are for atoms at rest. Vzz is the tensor's principal value of largest size. A coupling is the size of eQVzz/h, for the isotope's tabulated quadrupole moment Q (Stone, IAEA, INDC(NDS)-0833, 2021). A site's number counts its element's sites in the structure's order.", "Spin–orbit coupling is left out, which can move the gradients at and beside Au. In our tests it moved some heavy elements' by next to nothing, and Bi's in Bi₂Se₃ by over half."], "caution": "Some of these results are doubtful; see the notes after them.", "structure": {"cell": {"a": 3.656, "c": 7.229}, "sites": [["Ni", "1a", 0, 0, 0], ["Cu", "1c", 0.5, 0.5, 0], ["Cu", "1d", 0.5, 0.5, 0.5], ["Cu", "4i", 0, 0.5, 0.2342], ["Au", "1b", 0, 0, 0.5]], "relaxed_in": "r²SCAN", "starting_structure": "a calculated one from the Alexandria database"}, "values": {"sites": {"Ni": {"Vzz_1e21_V_per_m2": -0.65, "asymmetry": 0.0, "isotope": "61Ni", "quadrupole_coupling_size_MHz": 2.56, "highest_NQR_line_MHz": 1.28}, "Cu1": {"Vzz_1e21_V_per_m2": 1.48, "asymmetry": 0.0, "isotope": "63Cu", "quadrupole_coupling_size_MHz": 7.85, "highest_NQR_line_MHz": 3.92}, "Cu2": {"Vzz_1e21_V_per_m2": 1.78, "asymmetry": 0.0, "isotope": "63Cu", "quadrupole_coupling_size_MHz": 9.49, "highest_NQR_line_MHz": 4.74}, "Cu3": {"Vzz_1e21_V_per_m2": 1.36, "asymmetry": 0.03, "isotope": "63Cu", "quadrupole_coupling_size_MHz": 7.24, "highest_NQR_line_MHz": 3.62}, "Au": {"Vzz_1e21_V_per_m2": -1.64, "asymmetry": 0.0, "Vzz_axis": "along c", "isotope": "197Au", "quadrupole_coupling_size_MHz": 21.8, "highest_NQR_line_MHz": 10.9}}}, "ground_state": {"method": "r²SCAN", "program": "our DFT code", "energy_above_hull_meV_per_atom": 13, "magnetic_order": "none"}, "notes_on_the_results": {"notes": ["By Löwdin's projections in our DFT code, Au's d orbitals hold 9.74 electrons, and dxy + dx²−y² − (dxz + dyz)/2 − dz² is 0.00, with z along the axis of Vzz. These counts move charge from anions to cations, so they compare only between sites with like neighbours, and to about 0.03 electron. A positive imbalance makes Vzz more positive, but uneven p orbitals, which aren't counted, often outweigh it.", "The gradient at Au is less sure than the known error says. Those of linear gold(I) were 11 to 38% too small, and those of square-planar gold(III) up to 1.9 mm/s off, most of all where the measured one is near zero.", "The gradient at Ni is less sure than the known error says. In our repeats of gradients over 0.3 × 10²¹ V/m² that passed our other checks, our DFT code's and VASP's sizes differed by over a quarter at 17 of 48 sites of Ni, against 4% of the sites of most other elements.", "At Ni, Cu1, Cu2 and Cu3, a coarser mesh of k-points may change the gradient by up to a quarter, or by 0.04 × 10²¹ V/m² where it is small."]}, "run_times": {"this_property": ["Our DFT code, r²SCAN single point with electric field gradients (8 atoms, 3,872 k-points): 71 s on 4 vCPUs (Intel Xeon).", "Our DFT code, r²SCAN single point with electric field gradients on a coarser k-mesh as a check (8 atoms, 1,960 k-points): 32 s on 4 vCPUs (Intel Xeon).", "Our DFT code, r²SCAN single point (8 atoms, 968 k-points): 37 s on 4 vCPUs (AMD EPYC).", "Together these used 9.3 vCPU-minutes."]}}